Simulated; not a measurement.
{"formula": "Ta4Rh5", "space_group": "I4/mmm", "property": "Bader charges", "method": {"name": "r²SCAN, with Bader's analysis of the density", "program": "our DFT code", "known_error": "In our tests on over 100 crystals, our DFT code's and VASP's mean charges of an element differed by 0.01 e in the median, and by about 0.3 e at most, in perchlorates, where our DFT code's match a calculation with all the electrons."}, "notes": ["Sites are numbered by element in the order of the structure's list, and are given only where an element's atoms differ by 0.05 e or more.", "A Bader charge is not an oxidation state: in a salt it's usually smaller, and in an alloy it also counts how the atoms share the space.", "Our own script averages the atoms' charges, and gives any maximum of the density on a bond between two like atoms of a non-metal or metalloid to those atoms.", "Electrons between the atoms, as in an electride, count as an atom's unless the density has a maximum there.", "The values leave out spin–orbit coupling."], "values": {"mean_charges_e": {"Ta": 1.04, "Rh": -0.83}, "charges_of_unlike_sites_e": {"Rh1": -0.65, "Rh2": -0.88}, "mean_basin_volumes_Å3": {"Ta": 14.4, "Rh": 16.3}}, "structure": {"cell": {"a": 8.424, "c": 3.928}, "sites": [["Ta", "8i", 0.3132, 0, 0], ["Rh", "2a", 0, 0, 0], ["Rh", "8h", 0.3347, 0.3347, 0]], "relaxed_in": "r²SCAN", "starting_structure": "a calculated one from the Alexandria database"}, "ground_state": {"method": "r²SCAN", "program": "our DFT code", "energy_above_hull_meV_per_atom": 24, "magnetic_order": "none"}, "run_times": {"this_property": ["Our DFT code, r²SCAN single point with Bader charges (9 atoms, 648 k-points): 23 s on 4 vCPUs (AMD EPYC)."]}}